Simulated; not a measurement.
{"property": "hyperfine couplings of a paramagnetic defect, as ESR and ENDOR would see them", "host": "β-Si₃N₄", "formula": "Si3N4", "defect": "Si on a site of N", "symbol": "Si_N", "charge": 2, "spin_S": "1/2", "lies_on": "site 1 of N's 2 kinds (3 Si at a mean 1.73 Å in the crystal)", "method": "Every coupling is calculated by DFT, and not measured, in the plane-wave PAW program VASP 6.6.1 (a patched build), with the tensors as in Szász, Hornos, Marsman and Gali (Phys. Rev. B 88, 075202). Each is under its method's name: the screened hybrid HSE06; DD-PBE0, an unscreened hybrid with a share of 1/ε∞ = 0.248 of exact exchange (with ε∞ from r²SCAN in our DFT code); the meta-GGA r²SCAN; or the GGA PBEsol. With less exact exchange a trapped carrier tends to spread further. The cell has 168 sites, on r²SCAN's lattice from our DFT code, with the Γ point alone, a cutoff of 400 eV and the PAW files N and Si_GW. The starting structure and the spin came from an earlier search over sites, shapes and spins, in r²SCAN and HSE06 in our DFT code. HSE06 relaxed it at that spin, aiming at forces under 0.05 eV/Å. Each method was then made self-consistent at that one structure and spin, from HSE06's orbitals. The contact term includes VASP's perturbative term for the core's polarisation at N, which VASP finds with a GGA's potential in every method. It leaves out the frozen core's polarisation at Si. The calculation is scalar-relativistic, with no spin–orbit coupling, and so has no g shift and no orbital term. It has no vibrations either. Nuclear spins, moments and abundances are from EasySpin's table, after Stone (IAEA INDC(NDS)-0658 and 0650).", "lab_check": "For nuclei other than transition-metal guests' own, the method passed its check against 73 measured couplings of 45 centres: HSE06's median error in a coupling's size was 7%, with 65 within 30%. DD-PBE0's was 7%, r²SCAN's 10% and PBEsol's 19%. HSE06's median error in 16 measured quadrupole couplings' sizes was 8%, and 58 of 71 centres had the point group of their source's model. Signs weren't checked, and many of the measured values were read from abstracts or from others' tables. Another 8 measured centres have no finished calculation.", "known_error": "In tests in HSE06 on a few centres, the largest coupling of the atom with the most spin changed by up to 7% in a cell twice as large (5 centres, in SiC, AlN, Si₃N₄ and HfO₂), by up to 3% with a higher cutoff and finer grids (9 centres), and by under 1% when relaxed further (10). In the first two of those tests, weaker couplings changed by up to 11% and 6%. All of those were at the Γ point. For five more centres in smaller cells of InGaZnO₄, In₂O₃ and ZnO, three of them at a mean-value point, the higher cutoff and finer grids changed none by over 4%. In narrower gaps the spin reaches further, and the errors are larger: for Se⁺ in Si, in PBEsol, 512 sites on a mesh changed the nearest Si's coupling by about 20%, and a weaker one by over a factor of two. Each PAW file was tested on a few small radicals or free ions, against all-electron X2C in PySCF in the same functional, with the coupling's operator by our own code. Each isotope below has VASP's error in a for the worst test with s-like spin, and for the worst with pure p or d spin, whose a comes from polarisation alone, where there was such a test. Those errors are percentages of the all-electron HSE06 value, and a positive one lies on the side away from zero. With p or d spin, much of r²SCAN's and PBEsol's difference from HSE06 in a is this error in the core's treatment, so b and the atoms' spins compare the functionals more fairly. The field gradients weren't tested in that way. Quadrupole couplings of B, Zn, Ga, Ge and In may be somewhat off. Searching 61 defects again, with three times the random moves, found a lower state at 7 of their 183 stable charges (4%).", "definitions": "Couplings are for H = S·A·I, with the state's whole spin S, and include the sign of the isotope's magnetic moment. The isotropic part a is the contact term. The axial part b is half of the dipolar principal value of largest size, so an axial tensor has a + 2b along its axis and a − b across it. At g = 2, 28.0 MHz splits a line by 1 mT. Vzz is the electric field gradient's principal value of largest size, and η is |Vxx − Vyy|/|Vzz|. In the methods other than HSE06, b and Vzz are from the principal values whose axes lie nearest to HSE06's. An atom's spin is the net spin, in electrons, of all the space that is nearer to it than to any other atom, so a vacancy's is shared among its neighbours. The parts by angular momentum are those within its PAW sphere, which misses much of a diffuse orbital and can take in some of a neighbour's. Places are in Å from the defect's middle. They and the axes are in the Cartesian frame of the primitive cell below. A small v is a vacancy.", "structure_in_HSE06": {"in_words": "One Si lies 0.63 Å from a 3-fold site of N, with 1 N at 1.88 Å and 3 Si at 2.21 to 2.33 Å.", "atoms_as_element_x_y_z_spin": ["Si 0.00 0.00 0.00 0.33", "N 0.00 0.03 1.88 0.00", "Si -0.16 -2.11 -0.61 0.03", "Si -1.69 1.30 -0.61 0.03", "Si 2.03 0.94 -0.64 0.16"]}, "spin_on_all_atoms_by_element": {"HSE06": {"N": 0.42, "Si": 0.58}, "DD-PBE0": {"N": 0.41, "Si": 0.58}, "r²SCAN": {"N": 0.45, "Si": 0.55}, "PBEsol": {"N": 0.46, "Si": 0.54}}, "isotopes": {"²⁹Si": {"I": "1/2", "γ/2π_MHz/T": -8.465, "natural_abundance_percent": 4.6832, "tests_on_radicals": {"with s-like spin": {"all_electron_a_in_HSE06_MHz": -416, "VASP's_error_percent": {"HSE06": 1, "r²SCAN": -5, "PBEsol": 2}}, "with pure p spin": {"all_electron_a_in_HSE06_MHz": -145, "VASP's_error_percent": {"HSE06": 3, "r²SCAN": -15, "PBEsol": 8}}, "VASP's_error_in_b_in_HSE06_percent": -1}}, "¹⁴N": {"I": "1", "γ/2π_MHz/T": 3.078, "Q_barn": 0.02044, "natural_abundance_percent": 99.632, "tests_on_radicals": {"with s-like spin": {"all_electron_a_in_HSE06_MHz": 127, "VASP's_error_percent": {"HSE06": 2, "r²SCAN": 13, "PBEsol": 5}}, "with pure p spin": {"all_electron_a_in_HSE06_MHz": 26.2, "VASP's_error_percent": {"HSE06": 6, "r²SCAN": 67, "PBEsol": 22}}, "VASP's_error_in_b_in_HSE06_percent": 3}}}, "about_the_shells": "No symmetry was imposed on the runs. The approximate point group has those of the crystal's operations that keep the nearby atoms within 0.07 Å (0.2 Å in a flexible network, if its bonds match), and the main spins and their couplings within 15%, in HSE06 or on a mesh if one was run. Spins and tensors are averaged over it, since the supercell and its k-point often have less symmetry than the defect. Where they split like nuclei by more than that, the group found is too low. A shell is the nuclei of one element that lie about as far from the defect's middle and whose principal values match within about 5% of the largest, by symmetry or by chance. Its values are their mean, and its place, neighbours and axis are those of one of them. Only the defect's own atoms, those with the most spin and the most strongly coupled are given, and none that lies nearly as close to the defect's image in the next cell. The values are for one frozen structure, whose spin can be gathered on fewer atoms than ESR finds. A real centre that hops or tunnels between like distortions shows their average, and one on another of the host's sites may differ.", "approximate_point_group": "C1", "shells": [{"nucleus": "²⁹Si", "count": 1, "role": "the defect's own and the one with the most spin in HSE06", "place_Å": "0.00 0.00 0.00", "neighbours": "1 N at 1.88 Å and 3 Si at 2.21 to 2.33 Å", "spin_on_each_atom": {"HSE06": 0.33, "DD-PBE0": 0.331, "r²SCAN": 0.317, "PBEsol": 0.302}, "spin_in_its_sphere_in_HSE06": {"s": 0.001, "p": 0.17, "d": 0.012}, "axial_b_MHz": {"HSE06": -59.0, "DD-PBE0": -59.2, "r²SCAN": -56.5, "PBEsol": -52.6}, "principal_values_in_HSE06_MHz": [-97.8, 80.9, 77.5], "axis_of_b_in_HSE06": "0.92 0.39 -0.02"}, {"nucleus": "²⁹Si", "count": 1, "place_Å": "2.03 0.94 -0.64", "from_the_nearest_atom_with_the_most_spin_Å": 2.33, "neighbours": "3 N at 1.68 to 1.70 Å and 1 Si at 2.33 Å", "spin_on_each_atom": {"HSE06": 0.16, "DD-PBE0": 0.16, "r²SCAN": 0.147, "PBEsol": 0.139}, "spin_in_its_sphere_in_HSE06": {"s": 0.009, "p": 0.047, "d": 0.03}, "isotropic_a_MHz": {"HSE06": -69.0, "DD-PBE0": -69.1, "r²SCAN": -75.8, "PBEsol": -73.2}, "axial_b_MHz": {"HSE06": -19.4, "DD-PBE0": -19.5, "r²SCAN": -17.6, "PBEsol": -15.9}, "principal_values_in_HSE06_MHz": [-108, -50.2, -49.0], "axis_of_b_in_HSE06": "0.93 0.36 -0.08"}, {"nucleus": "²⁹Si", "count": 1, "place_Å": "-1.69 1.30 -0.61", "from_the_nearest_atom_with_the_most_spin_Å": 2.22, "neighbours": "3 N at 1.70 to 1.72 Å and 1 Si at 2.22 Å", "spin_on_each_atom": {"HSE06": 0.033, "DD-PBE0": 0.033, "r²SCAN": 0.03, "PBEsol": 0.032}, "spin_in_its_sphere_in_HSE06": {"s": 0.002, "p": 0.011, "d": 0.006}, "isotropic_a_MHz": {"HSE06": -19.8, "DD-PBE0": -19.9, "r²SCAN": -17.7, "PBEsol": -16.1}, "axial_b_MHz": {"HSE06": -5.17, "DD-PBE0": -5.19, "r²SCAN": -4.51, "PBEsol": -4.23}, "principal_values_in_HSE06_MHz": [-30.1, -14.9, -14.3], "axis_of_b_in_HSE06": "0.70 -0.68 0.20"}, {"nucleus": "¹⁴N", "count": 1, "place_Å": "2.60 0.34 0.85", "from_the_nearest_atom_with_the_most_spin_Å": 2.76, "neighbours": "3 Si at 1.70 to 1.76 Å", "spin_on_each_atom": {"HSE06": 0.111, "DD-PBE0": 0.111, "r²SCAN": 0.111, "PBEsol": 0.104}, "spin_in_its_sphere_in_HSE06": {"s": 0.007, "p": 0.078}, "isotropic_a_MHz": {"HSE06": 16.8, "DD-PBE0": 16.8, "r²SCAN": 18.9, "PBEsol": 13.0}, "core's_part_of_a_in_HSE06_MHz": -5.92, "axial_b_MHz": {"HSE06": 6.18, "DD-PBE0": 6.19, "r²SCAN": 6.25, "PBEsol": 5.54}, "principal_values_in_HSE06_MHz": [29.2, 10.7, 10.5], "axis_of_b_in_HSE06": "0.83 0.28 0.49", "quadrupole_coupling_eQVzz/h_MHz": {"HSE06": -1.75, "DD-PBE0": -1.75, "r²SCAN": -1.66, "PBEsol": -1.6}, "η_in_HSE06": 0.18}, {"nucleus": "²⁹Si", "count": 1, "place_Å": "-0.16 -2.11 -0.61", "from_the_nearest_atom_with_the_most_spin_Å": 2.21, "neighbours": "3 N at 1.69 to 1.72 Å and 1 Si at 2.21 Å", "spin_on_each_atom": {"HSE06": 0.028, "DD-PBE0": 0.029, "r²SCAN": 0.026, "PBEsol": 0.026}, "spin_in_its_sphere_in_HSE06": {"s": 0.002, "p": 0.009, "d": 0.005}, "isotropic_a_MHz": {"HSE06": -20.4, "r²SCAN": -18.3, "PBEsol": -16.6}, "axial_b_MHz": {"HSE06": -4.25, "DD-PBE0": -4.27, "r²SCAN": -3.77, "PBEsol": -3.46}, "principal_values_in_HSE06_MHz": [-28.9, -16.3, -16.0], "axis_of_b_in_HSE06": "0.00 1.00 0.08"}, {"nucleus": "¹⁴N", "count": 1, "place_Å": "1.52 2.54 -0.64", "from_the_nearest_atom_with_the_most_spin_Å": 3.03, "neighbours": "3 Si at 1.68 to 1.75 Å", "spin_on_each_atom": {"HSE06": 0.093, "DD-PBE0": 0.094, "r²SCAN": 0.095, "PBEsol": 0.092}, "spin_in_its_sphere_in_HSE06": {"s": 0.007, "p": 0.067}, "isotropic_a_MHz": {"HSE06": 17.8, "DD-PBE0": 17.8, "r²SCAN": 19.1, "PBEsol": 14.9}, "core's_part_of_a_in_HSE06_MHz": -4.91, "axial_b_MHz": {"HSE06": 5.14, "DD-PBE0": 5.15, "r²SCAN": 5.24, "PBEsol": 4.79}, "principal_values_in_HSE06_MHz": [28.1, 12.8, 12.5], "axis_of_b_in_HSE06": "0.67 0.74 -0.08", "quadrupole_coupling_eQVzz/h_MHz": {"HSE06": -1.7, "DD-PBE0": -1.7, "r²SCAN": -1.61, "PBEsol": -1.56}, "η_in_HSE06": 0.07}, {"nucleus": "¹⁴N", "count": 1, "place_Å": "-2.90 0.09 -0.64", "from_the_nearest_atom_with_the_most_spin_Å": 2.97, "neighbours": "3 Si at 1.71 to 1.74 Å", "spin_on_each_atom": {"HSE06": 0.07, "DD-PBE0": 0.07, "r²SCAN": 0.077, "PBEsol": 0.077}, "spin_in_its_sphere_in_HSE06": {"s": 0.005, "p": 0.048}, "isotropic_a_MHz": {"HSE06": 12.2, "DD-PBE0": 12.2, "r²SCAN": 14.0, "PBEsol": 10.3}, "core's_part_of_a_in_HSE06_MHz": -3.58, "axial_b_MHz": {"HSE06": 3.75, "DD-PBE0": 3.73, "r²SCAN": 4.16, "PBEsol": 3.89}, "principal_values_in_HSE06_MHz": [19.7, 8.53, 8.38], "axis_of_b_in_HSE06": "0.94 -0.32 0.10", "quadrupole_coupling_eQVzz/h_MHz": {"HSE06": -1.79, "DD-PBE0": -1.8, "r²SCAN": -1.67, "PBEsol": -1.6}, "η_in_HSE06": 0.17}, {"nucleus": "²⁹Si", "count": 1, "place_Å": "1.68 0.76 2.25", "from_the_nearest_atom_with_the_most_spin_Å": 2.91, "neighbours": "4 N at 1.71 to 1.87 Å", "spin_on_each_atom": {"HSE06": 0.006, "DD-PBE0": 0.006, "r²SCAN": 0.005, "PBEsol": 0.007}, "spin_in_its_sphere_in_HSE06": {"s": 0.001, "p": 0.002}, "isotropic_a_MHz": {"HSE06": -11.3, "DD-PBE0": -11.4, "r²SCAN": -11.2, "PBEsol": -12.8}, "axial_b_MHz": {"HSE06": -1.01, "DD-PBE0": -1.01, "r²SCAN": -1.01, "PBEsol": -1.02}, "principal_values_in_HSE06_MHz": [-13.3, -10.6, -10.0], "axis_of_b_in_HSE06": "0.72 0.57 0.39"}], "agreement_between_methods": {"about": "Each is against HSE06. The overlap is 1 − Σ|s − s′|/Σ(|s| + |s′|) over all atoms, and is 1 where their spins are the same. The counts and the mean are over the shells above that have a principal value of 5 MHz or more in HSE06, and the mean is of the changes' sizes, in the principal value whose axis lies nearest to that of HSE06's largest. DD-PBE0 has nearly HSE06's share of exact exchange in this host, so their agreement is little test.", "DD-PBE0": {"overlap_of_the_atoms'_spins": 1.0, "shells_with_the_same_sign_of_a": "8 of 8", "same_strongest_shell": true, "mean_change_in_the_largest_principal_value_percent": 0}, "r²SCAN": {"overlap_of_the_atoms'_spins": 0.97, "shells_with_the_same_sign_of_a": "7 of 8", "same_strongest_shell": false, "mean_change_in_the_largest_principal_value_percent": 11}, "PBEsol": {"overlap_of_the_atoms'_spins": 0.94, "shells_with_the_same_sign_of_a": "7 of 8", "same_strongest_shell": false, "mean_change_in_the_largest_principal_value_percent": 13}}, "host_crystal": {"space_group": "P6_3/m", "primitive_cell_Å": ["0.0000 0.0000 -2.9061", "3.8027 -6.5865 0.0000", "-7.6055 0.0000 0.0000"], "supercell_matrix": [[0, 2, 1], [0, 1, -1], [-4, -1, 0]], "nearest_image_Å": 13.2}, "run_times": ["a rough start in PBEsol or PBEsol+U, an HSE06 relaxation, and the couplings in HSE06 and then in the three other methods, in VASP (168 atoms): 2,209 s on 16 vCPUs (AMD EPYC)."]}